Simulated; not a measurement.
{"formula": "Mg2In2Se5", "space_group": "P-3m1", "property": "point defect", "of": {"defect": "Mg on In's site"}, "method": {"name": "HSE06 supercell at one k-point, with the atoms held where r²SCAN+rVV10 left them after a search in PBEsol, and corrected for its size", "program": "VASP 6.6.1, with our DFT code for the band gap and the permittivities, and pydefect 0.10.1 for the correction", "known_error": "This sort of defect wasn't checked systematically, but donors' levels deeper than 0.1 eV were 0.3 eV from measured ones on average, and anion vacancies' 0.5 eV; it binds localised holes less deeply than our study in r²SCAN, by up to 2 eV in the widest gaps."}, "notes": ["Charges from +1 to −1 were calculated, in a supercell of 63 atoms whose images lie 10.6 Å apart. There, at one mean-value k-point, away from Γ, VASP relaxed nine defect structures with PBEsol, and then, with r²SCAN+rVV10, the best at each charge that the defect held. A relaxation stops, often at its first step in the second functional, once it is predicted to gain under 4 meV more in the first or 8 meV in the second, and that gain is counted. One that runs out of steps may have up to 50 meV left. The size correction (after Kumagai and Oba) uses a static permittivity of 9.0 to 13.5 by axis.", "This Mg has no valence electron left to give once the defect's charge is −1, so at +1 the further holes are on the host's atoms. Only the nearest neighbours are listed, so longer bonds may be left out."], "caution": "Some of these results are doubtful; see the notes after them.", "structure": {"cell": {"a": 4.021, "c": 16.431}, "sites": [["Mg", "2d", "1/3", "2/3", 0.0957], ["In", "2d", "1/3", "2/3", 0.6714], ["Se", "1a", 0, 0, 0], ["Se", "2d", "1/3", "2/3", 0.404], ["Se", "2d", "1/3", "2/3", 0.8233]], "relaxed_in": "r²SCAN+rVV10", "starting_structure": "a calculated one, made by putting other elements into a structure from the Materials Project or the Crystallography Open Database and relaxing it with the learned potential PET-OMat"}, "values": {"host_band_gap_eV": 1.45, "stable_charges": null, "transition_levels": [{"charges": "+1/-1", "above_valence_band_eV": null, "below_conduction_band_eV": null}]}, "ground_state": {"method": "r²SCAN+rVV10", "program": "our DFT code", "energy_above_hull_meV_per_atom": 11, "magnetic_order": "none"}, "notes_on_the_results": {"notes": ["VASP then ran HSE06 on three of the defect's structures and on the perfect cell, with the atoms held. Those are the states that were stable in r²SCAN or might become so, and the hybrid hasn't tested any other charge. The valence-band top is the perfect cell's highest level, moved by r²SCAN's step from its k-point to the true top, and the gap of 1.4 eV is HSE06's by our DFT code.", "As the Fermi level rises through the gap, the defect's charge seems to go from +1 to −1. (+1/−1) isn't settled: at a charge of 0, the study in r²SCAN, with self-interaction taken out, traps its hole, and the hybrid binds it less than that study does, and by under 0.6 eV if at all, on a structure from that study. Whatever that state's energy, the charges +1 and −1 cross 0.39 eV above the valence-band top and 1.05 eV below the conduction-band bottom, so the acceptor level is at least that deep. The charge of +1 may not be stable at all, since the state at a charge of 0 may lie lower.", "Counting from the valence-band top, the study from r²SCAN+rVV10's energies, in the same gap, has (+1/0) unsettled at 0.03 eV; (0/−1) at 0.47 eV. That study's energy at a charge of 0 isn't plain r²SCAN's, whose self-interaction tends to spread a carrier. The trapped hole's energy is taken from its orbital, as calculated in the same structure without that carrier.", "At a charge of −1, it has 4 Se at 2.46 to 2.59 Å, where In had 4 Se at 2.50 to 2.63 Å. At a charge of +1, it has 4 Se at 2.55 to 2.60 Å, where In had 4 Se at 2.50 to 2.63 Å, and lies 0.4 Å off the site, and 2 Se atoms have moved 0.9 Å off their sites, and two Se have formed a bond of 2.43 Å.", "With self-interaction taken out, the study in r²SCAN traps a hole 0.47 eV from the valence-band top, at a charge of 0. Methods can differ by half an eV or more on such a carrier, even on one structure.", "These further numbers aren't settled. A state at a charge of 0 isn't counted, since a carrier is bound less than in r²SCAN with its self-interaction taken out. If it is counted, then by HSE06's own states, at +1, 0 and −1, the metastable (0/−1) lies 0.16 eV above the valence-band top.", "The remaining notes are on the crystal's structure and ground state.", "At its size, the gap in r²SCAN+rVV10 is typically 20 to 40% too narrow, by our tests, and can be under half the real one."]}, "run_times": {"this_property": ["Our DFT code, r²SCAN single point, 2 runs (9 atoms): 5 s (72 k-points) and 7 s (225 k-points) on 4 vCPUs.", "Our DFT code, r²SCAN single point with band energies, 2 runs (9 atoms, 72 k-points): 6 s (bands at 4 k-points) and 10 s (bands at 59 k-points) on 4 vCPUs.", "Our DFT code, HSE06 single point (9 atoms, 98 k-points): 62 s on 16 vCPUs (Intel Xeon).", "Our DFT code, r²SCAN single point with band energies (9 atoms, 98 k-points, bands at 4 k-points): 7 s on 4 vCPUs (Intel Xeon 6975P-C).", "Our DFT code, r²SCAN DFPT Γ-point phonons, permittivity and Born charges with their ground state (9 atoms, 144 k-points, 288-point k-mesh for the density and further k-points of its own for the field's response): 3.3 min on 4 vCPUs (AMD EPYC 9R45).", "pydefect, finite-size charge corrections, 14 runs: 2 to 4 s each on 4 vCPUs, summing to 33 s.", "Its runs, timed or not, include those on the perfect crystal, and the semilocal search for the defect's structures."]}}